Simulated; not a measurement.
{"formula": "Ti5Co4Rh", "space_group": "P4/mmm", "property": "magnetocrystalline anisotropy and orbital moments", "method": {"name": "r²SCAN with spin–orbit coupling, in the projected form, by second variation, summed by tetrahedra", "program": "dft", "known_error": "On 20 ferromagnetic metals in our tests, given their measured structures and orders, it had the measured easy direction for 16 and the anisotropy constant within a factor of two for 10, but another order can reverse its sign. r²SCAN has no unique form for spins that can tilt. On 60 random magnets with small cells, in the DFT code but with smearing, older PAW data and coarser k-meshes, the spin–orbit part in its multicollinear form, which we trust less, differed from the projected form's by a median of 21%, and had the other sign for 6. In the projected form, second variation came within 10% of self-consistent runs for 56 of the 58 of those that had both."}, "notes": ["These values belong to the calculated collinear order, which may well not be the real one, and another order would have others.", "The anisotropy is for 0 K, and includes the dipolar energy. We haven't tested the orbital moments against measurements.", "The remaining notes are on the crystal's structure and ground state.", "r²SCAN puts the magnetic metals Cr, Fe and Co too low in energy beside many of their compounds, so one that has been made can seem unstable, most of all where that element is among its competing phases.", "r²SCAN can give a metal moments that are too large, or that the real one lacks, and can choose the wrong order."], "caution": "The crystal's structure or ground state is in some doubt; see the notes after the results.", "values": {"anisotropy_constant_MJ_per_m3": -0.1, "anisotropy_energy_meV_per_magnetic_atom": -0.022, "easy_plane_at_right_angles_to": "c", "direction_is_clear_of_the_k_point_error": true, "orbital_moments_μB": {"spins along c": {"Ti1": -0.011, "Ti2": -0.011, "Ti3": -0.006, "Co1": 0.043, "Co2": 0.044}, "spins along a": {"Ti1": -0.012, "Ti2": -0.011, "Ti3": -0.003, "Co1": 0.043, "Co2": 0.045}}}, "structure": {"cell": {"a": 2.995, "c": 15.197}, "sites": [["Ti", "1a", 0, 0, 0], ["Ti", "2g", 0, 0, 0.1963], ["Ti", "2g", 0, 0, 0.3924], ["Co", "2h", 0.5, 0.5, 0.0976], ["Co", "2h", 0.5, 0.5, 0.2958], ["Rh", "1d", 0.5, 0.5, 0.5]], "relaxed_in": "r²SCAN", "starting_structure": "a calculated one from the Alexandria database"}, "ground_state": {"method": "r²SCAN", "program": "dft", "energy_above_hull_meV_per_atom": 1, "magnetic_order": "antiferromagnetic", "kind_of_order_is_decided_in_this_method": false}, "notes_on_the_results": {"notes": ["In the calculated order, spins are parallel out to 5.99 Å, and opposed in all of the Co2–Co2 pairs at 6.21 Å and in none of the Co1–Co2 pairs at 6.69 Å. An element's sites are numbered as they come in the structure. The real crystal's pattern can be another.", "Spin–orbit coupling is added to the collinear state by second variation. In r²SCAN the spin moments within atomic spheres are Ti1 ±0.27, Ti2 ±0.25, Ti3 ±0.12, Co1 ±1.41, Co2 ±1.50 μB.", "The spins lie in the plane at right angles to c. Along c they cost 0.0218 meV per magnetic atom more, so K = −0.102 MJ/m³, to within about 0.015 from the k-points and how they are summed.", "In meV per magnetic atom, the energy along a less that along c is made of −0.0087 from spin–orbit coupling in second variation with smearing, +0.0003 from removing the smearing and −0.0134 from the dipolar fields between the atoms (without a sample's shape). Half the change in each element's spin–orbit energy is Ti +0.0019, Co −0.0070, Rh −0.0037. That splits what two elements cause together equally between them, and would add up to the first part if second order were exact.", "Orbital moments are means over a site's atoms, projected on orthogonalised (Löwdin) atomic orbitals, in second variation, and positive where parallel to the atom's spin.", "The dipolar part is summed over the spin density of the run without spin–orbit coupling. It leaves out each atom's field on itself, taking an atom to be all the points that lie nearest to it.", "In its projected form, r²SCAN sees the spin density only along the direction that is being tested, so a tilt of the spins away from that direction has no exchange field.", "The finest k-mesh has 1,296 points. The directions' energies are summed on it by tetrahedra, which have no smearing but converge more slowly with the k-mesh. The density, the spin and orbital moments and the elements' shares have a Gaussian smearing of 0.1 eV. The PAW data and the cutoff, of 561 eV, are the defaults of the DFT code.", "The remaining notes are on the crystal's structure and ground state.", "The magnetic order is undecided, since the lowest states are too close to rank with confidence."]}, "run_times": {"this_property": ["r²SCAN single point (20 atoms, 162 k-points, spin-polarised): 73 s on 8 vCPUs (Intel Xeon).", "NumPy and SciPy, dipolar sum over the spin density: 15 s on 8 vCPUs (Intel Xeon).", "r²SCAN single point with force-theorem magnetic anisotropy, continued from the converged state, 2 runs (20 atoms, 162 k-points, spin-polarised): 3.8 min and 11 min (1,296-point k-mesh for the non-self-consistent bands) on 8 vCPUs (Intel Xeon).", "Together these used 2.2 vCPU-hours."]}}